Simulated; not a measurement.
{"fragment": "AlHI", "formula": "AlHI", "face": "Al₃Sc(111)", "about": "Part of a network of reactions for the thermal atomic layer deposition of Al3Sc on itself. The slab was cut from the crystal at rev-vdW-DF2's lattice (a = 4.094 Å), and is 7.3 Å thick, with its lowest 50% of atoms held and Al and Sc outermost. In rev-vdW-DF2 it had the lowest surface energy of 9 endings of 5 low-index faces that aren't polar, each in its smallest cell, at chemical potentials midway between those of the film's equilibria with its two neighbouring solids. In rev-vdW-DF2's tests of this slab with Cl, CO and an adatom, a finer k-mesh than the energies' moved an energy of adsorption by up to 0.03 eV (2.3%), a wider cell (where the site was the same) by 0.04 eV (2.8%), and more held layers by 0.11 eV (7.6%), where the percentages are of those energies' mean size.", "method": "Plane-wave PAW DFT. rev-vdW-DF2 made the structures and vibrations, from starts that learned potentials proposed, and r²SCAN+rVV10, optB88-vdW and RPBE are single points on those structures. optB88-vdW is close kin to rev-vdW-DF2, so their agreement shows little, and RPBE has no dispersion, so it binds large fragments too weakly. A star marks what is adsorbed. Each fragment is alone in its cell on a clean face, where a film that grows is crowded and rough. Energies are electronic, with no zero-point energy unless they say so. The slab is Al48Sc16, with its lowest 32 atoms held, in a cell of 1.16 nm² by 25 Å, with a dipole correction. Its k-mesh is 2×2 shifted for structures and 3×3 shifted for energies, which are extrapolated from a Gaussian smearing of 0.2 eV. Each energy had a search for lower electronic states. rev-vdW-DF2's also tested for a magnet, and the other methods have spin only where it found one. Free molecules and solids were relaxed in rev-vdW-DF2 too, in cells and meshes of their own, and each method has one cutoff for them and the slab. Atoms count as bonded within 1.22 times the sum of their covalent radii plus 0.1 Å, and hollows of different stacking aren't told apart. Wavenumbers are with the slab held still, so by the reduced mass the stretch of a bond to one of its atoms is too low, by up to about half where that atom is much the lighter.", "search": "The learned potential PET-MAD relaxed 40 starts, which were made by docking it at random sites. It then tried 16 changes to the lowest. Another learned potential relaxed 96 more starts. DFT relaxed 5 of the proposed structures.", "known_errors": ["Against 9 binding energies of H, O and small molecules on Ru, Rh and Ir, derived from measurements, the mean absolute error was 0.33 eV (29% of the mean size) in rev-vdW-DF2, 0.49 (43%) in r²SCAN+rVV10, 0.33 (29%) in optB88-vdW and 0.29 (25%) in RPBE. In rev-vdW-DF2, all of them were too strong. RPBE's error is mostly that of NH₃ and two alkanes, which it binds too weakly or not at all. In rev-vdW-DF2, 7 differences between them of over 0.2 eV (0.61 on average) were 25% off, and 100% had the right sign. So rev-vdW-DF2 missed our pass mark (0.2 eV and 25%, with differences under 50% off and 85% right in sign). Trends between faces are barely tested. No measured case had a halogen, a precursor or a large ligand, or was on Mo or a compound.", "In all 26 whole reactions that were checked against tabulated enthalpies (of metal halides, carbonyls and RuO₄), all four methods put the way from the gaseous precursor to the film too far uphill, by a mean 1.6 to 1.9 eV a molecule (47% to 57% of the mean size). Their spread doesn't show this error, and how it's shared among the steps is unknown.", "A random 75 early fragments were searched again, about three times as hard and from another seed. In rev-vdW-DF2 that found a state over 0.1 eV lower (3% of a mean formation energy) in 6 of them, by at most 0.8 eV. The larger ones among them had had about 50 to 65 starts on PET-MAD, where later ones have 112."], "first_starts_that_became_something_else_on_PET-MAD": {"AlH* + I*": 3, "AlI* + H*": 1}, "formation_energy_eV": {"reaction": "Al(solid) + HI(g) → AlHI*", "rev-vdW-DF2": -1.92, "r²SCAN+rVV10": -1.99, "optB88-vdW": -2.08, "RPBE": -1.53, "range": "0.55 eV, 29% of their mean size (0.16 eV without RPBE)", "signs": "agree"}, "in_rev-vdW-DF2": {"bonded": "Al to 2 Al and 1 Sc; H to 1 Sc", "bonds_to_the_slab_Å": {"Al1–Sc(s)": [2.68], "Al1–Al(s)": [2.69, 2.69], "H2–Sc(s)": [2.05]}, "own_bonds_Å": {"Al1–H2": 1.68, "Al1–I3": 2.49}, "bader_charge_e": -0.38, "bader_charges_e": {"Al1": 1.07, "H2": -0.74, "I3": -0.71}, "work_function_eV": {"clean": 4.43, "with_it": 4.79}, "d_band_centre_of_the_bonded_atoms_when_clean_eV": 1.95, "largest_move_of_a_slab_atom_Å": 0.11, "wavenumbers_cm-1": "18 23 90 128 172 412 439 1039 1462", "poses_and_their_eV_above_it_on_the_structures_mesh": [["Al to 2 Al and 1 Sc; H to 1 Sc", 0.0], ["Al to 2 Al and 1 Sc; H to 1 Sc", 0.02], ["Al to 2 Al and 1 Sc; I to 1 Sc", 0.05], ["Al to 3 Al; H to 1 Al and 1 Sc", 0.41]], "structure_Å": "Al1 0.00 0.00 1.98; H2 -1.45 0.84 1.89; I3 0.92 -0.53 4.23; Sc(s) -1.41 0.81 -0.15; Al(s) 1.53 0.88 -0.05; Al(s) 0.00 -1.77 -0.04"}, "run_times": ["a search for a fragment's poses with the learned potential PET-MAD (67 atoms): 144 s on 16 vCPUs (AMD EPYC).", "relaxations with a learned potential, and not DFT (67 atoms): 13 s on one shared H100.", "rev-vdW-DF2 relaxation of a slab, 6 runs (64 to 67 atoms): 17 to 73 s each on 16 vCPUs (AMD EPYC).", "rev-vdW-DF2 single point on a slab, with a search for lower electronic states, 3 runs (64 to 67 atoms): 14 to 173 s each on 16 vCPUs (AMD EPYC).", "r²SCAN+rVV10 single point on a slab, with a search for lower electronic states, 2 runs (64 to 67 atoms): 59 to 124 s each on 16 vCPUs (AMD EPYC).", "optB88-vdW single point on a slab, with a search for lower electronic states, 2 runs (64 to 67 atoms): 23 to 39 s each on 16 vCPUs (AMD EPYC).", "RPBE single point on a slab, with a search for lower electronic states, 2 runs (64 to 67 atoms): 12 to 30 s each on 16 vCPUs (AMD EPYC).", "rev-vdW-DF2 force constants of an adsorbate by finite differences in the DFT code (67 atoms): 213 s on 16 vCPUs (AMD EPYC)."]}